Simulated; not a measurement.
{"material": "Fm-3m YB₁₂(110) on R-3c GaF₃(01-12)", "family": "metals on semiconductors and insulators", "design": {"substrate": "GaF3", "film": "YB12", "fit": 1}, "method": "One abrupt interface between two stoichiometric slabs in vacuum, at 0 K, with the film strained to the substrate. Indices are on the axes of each space group's standard setting. Each crystal was relaxed beforehand in r²SCAN+rVV10 in VASP. The learned potential PET-MAD ranked its faces and endings, and with D3 chose the arrangement, and but for magnetic metals and some other magnets set the film's thinning and inner displacements and each slab's far face, which DFT holds as they are. r²SCAN+rVV10 in our DFT code (PAW, 480 eV, dipole correction) relaxed up to 6 Å on each side of the interface, and the same atoms of each slab alone, for up to three pairs of endings. The values are those of the pair with the highest work of separation less the cost of its two cuts, which is the potential's less what the bare slabs gain in DFT. Band edges are those of the unstrained bulk crystals in HSE06, plus any spin–orbit shift from r²SCAN in VASP, lined up by the atoms' potentials in each slab's middle, and followed to the interface along any field there.", "check_against_measurements": {"summary": "The barriers were compared with published measurements on 249 pairs, whatever face was measured and with a pair's two barriers related by its measured gap, and were 0.45 eV off for electrons and 0.53 for holes (root mean square), with the largest misses on wide gaps. Their differences between two substrates under one metal beat predicting none, though for electrons only narrowly without the gaps of over 5 eV, but those between two metals on one substrate didn't: they were 0.44 eV off against 0.38, though 70% of those measured at 0.2 eV or more had the right sign. The works were compared with those of 62 pairs, mostly from liquid drops on ceramics or glass and then raised by 28% (the median by which the solid metals' calculated surface energies exceed their liquids' measured surface tensions), and were 0.76 J/m² too high on average, most of all on nitrides, SiC and diamond, and their differences were worse than predicting none (1.04 against 0.54 J/m²). The dipole is unchecked. Where two metals' barriers were calculated to differ by 0.65 eV or more, the measured difference was typically a third of that, so a ranking of metals is the calculation's, and may not hold in real contacts. The 25 electron barriers that were calculated at 0.6 eV or less, with 1.5 eV or more for holes, were 0.5 eV too low on average. About a fifth of the library was added after this comparison: most of its magnets, ordered alloys and semimetals, every crystal of over 24 atoms, and those with Pr, Nd or a noble gas. Eleven electron barriers with those metals, seven of them Cr's, were then 0.77 eV off, or 0.43 without Cr on BN, which was 2.2 eV too low. Three more were stopped unfinished.", "properties": {"electron barrier": {"bar": "missed, with an error in a change of substrate of 0.63 eV, against a bar of 0.40 and 1.31 for predicting no change", "least_change_taken_as_resolved": "0.65 eV"}, "hole barrier": {"bar": "missed, with an error in a change of substrate of 0.80 eV, against a bar of 0.40 and 1.71 for predicting no change", "least_change_taken_as_resolved": "0.8 eV"}}, "failed": {"a barrier's change between two metals on one substrate": "an error of 0.44 eV, against a bar of 0.40 and 0.38 for predicting no change", "work of separation": "an error in a change of 1.04 J/m², against a bar of 0.45 and 0.54 for predicting no change"}}, "known_limit": "Against measurements of liquid metals on crystals with a gap, this method's works of separation did worse than predicting no change. They are those of ideal, clean faces, and can be many times the measured ones, above all on diamond, SiC and nitrides. Our DFT code often warns that a k-mesh, which is shifted off Γ, lacks the crystal's symmetry. For 107 bulk crystals with that warning, the HSE06 gaps were within 0.1 eV of VASP's. Its effect on the slabs is untested.", "warnings": ["Nothing tests how far the two crystals would react in time, or whether this interface could be grown. Other faces, endings or oxygen contents can give very different values."], "caution": "Some of these results are doubtful; see the notes after them.", "substrate": {"formula": "GaF3", "space_group": "R-3c", "lattice_lengths_A": [4.829, 4.829, 13.186], "face": "(01-12)", "cells_in_the_ending": 1, "outer_planes_before_relaxing": "F, F₂ at 1.3 Å, Ga₂ at 1.8 Å, F₂ at 2.2 Å (the cut goes through a plane of F₂, and leaves it partly filled, with F)", "on_the_relaxed_bare_face": "each element's outermost atom lies at a depth of 0.0 Å for F and 1.6 Å for Ga", "hse06_gap_eV": 7.76, "r2scan_rvv10_gap_without_spin_orbit_coupling_eV": 6.19, "spin_orbit_coupling_included": true, "bare_ionisation_energy_eV": 13.28, "bare_electron_affinity_eV": 5.52}, "film": {"formula": "YB12", "space_group": "Fm-3m", "lattice_lengths_A": [7.488, 7.488, 7.488], "face": "(110)", "cells_in_the_ending": 1, "outer_planes_before_relaxing": "B₅, B₅ at 0.9 Å, YB₂ at 1.8 Å, B₅ at 2.7 Å", "on_the_relaxed_bare_face": "each element's outermost atom lies at a depth of 0.0 Å for B and 1.8 Å for Y", "note": "The lattice lengths are the unstrained crystal's, and the bare levels the strained film's.", "bare_work_function_eV": 5.54}, "fit": "2 cells of YB₁₂(110) on 3 of GaF₃(01-12), with [1-10] along [01-1-1], in 75.4 Å² and 248 atoms; the film is strained by −1.7% and −3.3% in the plane and +0.7% along its normal", "values": {"electron_barrier_eV": 2.21, "hole_barrier_eV": 5.55, "work_of_separation_J_per_m2": 1.3, "shortest_distance_across_A": 1.42, "interface_dipole_eV": -2.19}, "standard_errors": {"work_of_separation_J_per_m2": 0.07, "electron_barrier_eV": 0.77, "hole_barrier_eV": 0.77, "interface_dipole_eV": 0.4, "shortest_distance_across_A": 0.04}, "definitions": {"electron_barrier_eV": "The substrate's conduction edge less the Fermi level.", "hole_barrier_eV": "The Fermi level less the substrate's valence edge.", "work_of_separation_J_per_m2": "The energy to part the interface into two relaxed slabs, with the film still strained.", "shortest_distance_across_A": "The shortest distance between an atom of the substrate and one of the film.", "interface_dipole_eV": "How far joining raises the film's levels against the substrate's, from where a common vacuum level puts them.", "standard_errors": "Rough allowances for tied endings, a field in a slab, charge in r²SCAN's bands or a semimetal's gap on the k-mesh. They aren't statistical, and leave out the method's own error."}, "search": ["the learned potential PET-MAD, with D3's dispersion, relaxed 32 placings of 3 pairs of endings, and has a work of separation of 1.44 J/m² for this one", "GaF₃ ends, before relaxing and in one cell of its face, in F, F₂ at 1.3 Å, Ga₂ at 1.8 Å, F₂ at 2.2 Å (the cut goes through a plane of F₂, and leaves it partly filled, with F)", "YB₁₂ ends, before relaxing and in one cell of its face, in B₅, B₅ at 0.9 Å, YB₂ at 1.8 Å, B₅ at 2.7 Å"], "other_endings": ["in the same DFT with YB₁₂ ending in YB₂, B₅ at 0.9 Å, B₅ at 1.8 Å, YB₂ at 2.6 Å, which ranks 0.22 J/m² behind: electron barrier 0.68 eV, hole barrier 7.08 eV, dipole −2.98 eV and work of separation 1.17 J/m², with a bare work function of 3.21 eV for YB₁₂ and B–F nearest across (its joined cell's furthest atom, of Ga, moved 1.05 Å; less sure, for the start of a reaction or of mixing)", "in the same DFT with YB₁₂ ending in B₂, B₃ at 0.9 Å, YB₂ at 1.8 Å, B₅ at 2.6 Å (the cut goes through a plane of B₅, and leaves it partly filled, with B₂), which ranks 1.39 J/m² behind: electron barrier 0.62 eV, hole barrier 7.14 eV, dipole −1.57 eV and work of separation 0.30 J/m², with a bare work function of 4.57 eV for YB₁₂ and B–F nearest across (its joined cell's furthest atom, of Y, moved 1.00 Å; less sure, for a rearranged bare slab)", "another pair of endings ties with the first, in this ranking or in the potential's alone, so its values could have come first"], "bonding": "shortest distance across 1.42 Å (B–F, the film's atom first); contacts within 1.17 times their covalent radii and 0.7 Å of both atoms' shortest: B–F 5.3 per nm² at 1.42–1.53 Å, B–Ga 2.7 per nm² at 2.09–2.16 Å", "structure": {"cell_A": [[0.0, 5.205, 0.0], [-14.487, 0.0, 0.0], [0.0, 0.0, 46.08]], "symbols": "F F F Ga Ga F F F F F F Ga Ga F F F F F F Ga Ga F F F F F F Ga Ga F F F F F F Ga Ga F F F F F F Ga Ga F F F F F F Ga Ga F F F F F F Ga Ga F F F F F F Ga Ga F F F F F F Ga Ga F F F F F F Ga Ga F F F F F F Ga Ga F F F F F F Ga Ga F F F F F F Ga Ga F F F F F F Ga Ga F F F F F F Ga Ga F F F F F F Ga Ga F F F F F F Ga Ga F F F Y B B B B B B B B B B B B Y B B B B B B B B B B B B Y B B B B B B B B B B B B Y B B B B B B B B B B B B Y B B B B B B B B B B B B Y B B B B B B B B B B B B Y B B B B B B B B B B B B Y B B B B B B B B B B B B", "substrate_atoms": 144, "positions_from_the_learned_potential_A": [[-7.86, 4.51, 6.86], [-5.62, 0.24, 8.14], [-6.17, 2.79, 8.08], [-7.2, 4.38, 8.47], [-9.66, 1.75, 8.81], [-8.69, 3.29, 9.09], [-8.1, 0.81, 9.08], [-5.55, 1.61, 10.5], [-6.63, 4.22, 10.34], [-8.14, 2.46, 11.7], [-8.77, 5.07, 11.7], [-9.65, 1.45, 12.22], [-7.23, 4.06, 12.14], [-6.37, 0.45, 12.66], [-5.71, 3.06, 12.66], [-7.9, 3.87, 13.94], [-9.0, 1.27, 13.94], [-5.71, 4.69, 15.23], [-6.37, 2.08, 15.23], [-7.24, 3.69, 15.71], [-9.66, 1.09, 15.71], [-8.78, 2.69, 16.19], [-8.12, 0.09, 16.19], [-5.49, 0.91, 17.48], [-6.59, 3.51, 17.48], [-8.12, 1.72, 18.76], [-8.78, 4.32, 18.76], [-9.66, 0.72, 19.24], [-7.24, 3.33, 19.24], [-6.37, 4.93, 19.72], [-5.71, 2.33, 19.72], [-7.9, 3.15, 21.01], [-9.0, 0.54, 21.01], [-5.71, 3.96, 22.29], [-6.37, 1.36, 22.29], [-7.24, 2.96, 22.84], [-9.64, 0.37, 22.73], [-8.82, 1.95, 23.28], [-8.19, 4.56, 23.32], [-5.67, 0.2, 24.43], [-6.6, 2.82, 24.55], [-8.2, 1.2, 26.0], [-8.72, 3.61, 26.02], [-9.59, 0.01, 26.26], [-7.48, 2.59, 27.17], [-6.32, 4.17, 26.91], [-5.82, 1.49, 26.96], [-8.5, 5.15, 27.98], [-3.03, 4.51, 6.86], [-0.79, 0.24, 8.14], [-1.34, 2.79, 8.08], [-2.37, 4.38, 8.47], [-4.83, 1.75, 8.81], [-3.86, 3.29, 9.09], [-3.27, 0.81, 9.08], [-0.72, 1.61, 10.5], [-1.8, 4.22, 10.34], [-3.31, 2.46, 11.7], [-3.94, 5.07, 11.7], [-4.82, 1.45, 12.22], [-2.4, 4.06, 12.14], [-1.54, 0.45, 12.66], [-0.88, 3.06, 12.66], [-3.07, 3.87, 13.94], [-4.17, 1.27, 13.94], [-0.88, 4.69, 15.23], [-1.54, 2.08, 15.23], [-2.41, 3.69, 15.71], [-4.83, 1.09, 15.71], [-3.95, 2.69, 16.19], [-3.29, 0.09, 16.19], [-0.66, 0.91, 17.48], [-1.76, 3.51, 17.48], [-3.29, 1.72, 18.76], [-3.95, 4.32, 18.76], [-4.83, 0.72, 19.24], [-2.41, 3.33, 19.24], [-1.54, 4.93, 19.72], [-0.88, 2.33, 19.72], [-3.07, 3.15, 21.01], [-4.17, 0.54, 21.01], [-0.88, 3.96, 22.29], [-1.54, 1.36, 22.29], [-2.45, 2.96, 22.74], [-4.86, 0.36, 22.69], [-3.92, 1.91, 23.29], [-3.34, 4.53, 23.32], [-0.62, 0.15, 24.58], [-1.8, 2.76, 24.57], [-3.47, 0.99, 25.86], [-3.97, 3.7, 26.03], [-5.08, 0.04, 26.09], [-2.5, 2.57, 26.27], [-1.51, 4.1, 26.83], [-1.07, 1.5, 26.86], [-3.5, 2.19, 28.03], [-12.69, 4.51, 6.86], [-10.45, 0.24, 8.14], [-11.0, 2.79, 8.08], [-12.03, 4.38, 8.47], [-0.0, 1.75, 8.81], [-13.51, 3.29, 9.09], [-12.93, 0.81, 9.08], [-10.38, 1.61, 10.5], [-11.46, 4.22, 10.34], [-12.97, 2.46, 11.7], [-13.6, 5.07, 11.7], [-14.48, 1.45, 12.22], [-12.06, 4.06, 12.14], [-11.19, 0.45, 12.66], [-10.54, 3.06, 12.66], [-12.73, 3.87, 13.94], [-13.83, 1.27, 13.94], [-10.54, 4.69, 15.23], [-11.19, 2.08, 15.23], [-12.07, 3.69, 15.71], [0.0, 1.09, 15.71], [-13.61, 2.69, 16.19], [-12.95, 0.09, 16.19], [-10.32, 0.91, 17.48], [-11.42, 3.51, 17.48], [-12.95, 1.72, 18.76], [-13.61, 4.32, 18.76], [0.0, 0.72, 19.24], [-12.07, 3.33, 19.24], [-11.19, 4.93, 19.72], [-10.54, 2.33, 19.72], [-12.73, 3.15, 21.01], [-13.83, 0.54, 21.01], [-10.54, 3.96, 22.29], [-11.19, 1.36, 22.29], [-12.06, 2.96, 22.71], [-14.48, 0.36, 22.74], [-13.56, 1.93, 23.31], [-12.98, 4.52, 23.31], [-10.36, 0.2, 24.6], [-11.32, 2.81, 24.51], [-13.0, 1.11, 25.96], [-13.52, 3.62, 26.06], [-0.04, 0.0, 26.33], [-11.94, 2.63, 26.19], [-11.08, 4.11, 26.95], [-10.66, 1.5, 26.98], [-13.74, 0.04, 28.08], [-3.64, 3.82, 38.91], [-0.01, 0.43, 39.22], [-0.01, 2.01, 39.21], [-10.88, 1.22, 38.07], [-1.04, 2.94, 38.2], [-13.48, 4.7, 38.21], [-13.48, 2.94, 38.2], [-1.04, 4.7, 38.21], [-2.31, 2.1, 37.35], [-12.21, 0.34, 37.35], [-12.21, 2.1, 37.35], [-2.31, 0.34, 37.35], [-0.02, 3.82, 37.11], [-0.02, 1.22, 36.34], [-10.88, 2.96, 36.55], [-10.88, 4.68, 36.54], [-0.02, 3.82, 35.45], [-12.06, 0.32, 35.51], [-2.46, 2.12, 35.51], [-2.45, 0.32, 35.51], [-12.06, 2.12, 35.51], [-13.24, 4.7, 34.61], [-1.28, 2.94, 34.61], [-1.27, 4.7, 34.61], [-13.24, 2.95, 34.61], [-10.88, 1.22, 34.58], [-3.64, 3.83, 33.72], [-0.02, 0.36, 33.72], [-0.02, 2.06, 33.75], [-3.65, 1.23, 32.88], [-1.25, 2.96, 32.86], [-13.21, 4.69, 32.87], [-13.28, 2.93, 32.84], [-1.29, 4.73, 32.84], [-2.44, 2.11, 32.0], [-12.04, 0.29, 31.95], [-12.12, 2.07, 31.95], [-2.45, 0.35, 31.9], [-0.01, 3.91, 32.04], [-14.48, 1.18, 31.18], [-3.63, 2.88, 30.87], [-3.64, 4.56, 31.0], [-0.04, 4.03, 30.34], [-11.94, 0.24, 30.03], [-2.19, 2.02, 30.28], [-2.67, 0.29, 29.96], [-12.33, 2.08, 30.13], [-13.2, 4.57, 29.33], [-0.89, 2.83, 29.51], [-1.57, 4.35, 29.63], [-13.67, 2.88, 29.46], [-3.59, 1.73, 29.38], [-10.89, 3.82, 38.91], [-7.26, 0.43, 39.22], [-7.26, 2.01, 39.21], [-3.64, 1.22, 38.07], [-8.28, 2.94, 38.2], [-6.24, 4.7, 38.21], [-6.24, 2.94, 38.2], [-8.28, 4.7, 38.21], [-9.55, 2.1, 37.35], [-4.97, 0.34, 37.35], [-4.97, 2.1, 37.35], [-9.55, 0.34, 37.35], [-7.26, 3.82, 37.11], [-7.26, 1.22, 36.34], [-3.64, 2.96, 36.55], [-3.64, 4.68, 36.54], [-7.26, 3.82, 35.45], [-4.82, 0.32, 35.51], [-9.7, 2.12, 35.51], [-9.7, 0.32, 35.51], [-4.82, 2.12, 35.51], [-6.0, 4.7, 34.61], [-8.52, 2.94, 34.61], [-8.52, 4.7, 34.61], [-6.0, 2.95, 34.61], [-3.64, 1.22, 34.58], [-10.88, 3.81, 33.73], [-7.26, 0.37, 33.74], [-7.26, 2.06, 33.76], [-10.87, 1.25, 32.85], [-8.46, 2.92, 32.82], [-6.02, 4.72, 32.81], [-6.04, 2.96, 32.83], [-8.53, 4.69, 32.85], [-9.62, 2.07, 31.92], [-4.83, 0.35, 31.88], [-4.84, 2.11, 31.98], [-9.73, 0.28, 31.95], [-7.28, 3.88, 31.94], [-7.27, 1.18, 31.15], [-10.87, 2.86, 30.83], [-10.9, 4.53, 31.05], [-7.28, 4.0, 30.2], [-4.58, 0.29, 29.92], [-9.42, 2.05, 30.1], [-9.86, 0.23, 30.08], [-5.03, 2.02, 30.24], [-5.73, 4.4, 29.55], [-8.08, 2.8, 29.26], [-8.65, 4.58, 29.3], [-6.33, 2.83, 29.49], [-10.89, 1.57, 29.61]], "relaxed_positions_A": [[-7.86, 4.51, 6.86], [-5.62, 0.24, 8.14], [-6.17, 2.79, 8.08], [-7.2, 4.38, 8.47], [-9.66, 1.75, 8.81], [-8.69, 3.29, 9.09], [-8.1, 0.81, 9.08], [-5.55, 1.61, 10.5], [-6.63, 4.22, 10.34], [-8.14, 2.46, 11.7], [-8.77, 5.07, 11.7], [-9.65, 1.45, 12.22], [-7.23, 4.06, 12.14], [-6.37, 0.45, 12.66], [-5.71, 3.06, 12.66], [-7.9, 3.87, 13.94], [-9.0, 1.27, 13.94], [-5.71, 4.69, 15.23], [-6.37, 2.08, 15.23], [-7.24, 3.69, 15.71], [-9.66, 1.09, 15.71], [-8.78, 2.69, 16.19], [-8.12, 0.09, 16.19], [-5.49, 0.91, 17.48], [-6.59, 3.51, 17.48], [-8.12, 1.72, 18.76], [-8.78, 4.32, 18.76], [-9.66, 0.72, 19.24], [-7.24, 3.33, 19.24], [-6.37, 4.93, 19.72], [-5.71, 2.33, 19.72], [-7.9, 3.15, 21.01], [-9.0, 0.54, 21.01], [-5.71, 3.96, 22.29], [-6.37, 1.36, 22.29], [-7.25, 2.95, 22.86], [-9.68, 0.36, 22.74], [-8.81, 1.94, 23.26], [-8.2, 4.55, 23.3], [-5.65, 0.17, 24.43], [-6.61, 2.77, 24.54], [-8.52, 1.21, 26.04], [-8.67, 3.54, 25.91], [-9.68, -0.2, 26.17], [-7.57, 2.56, 27.18], [-6.34, 4.1, 26.85], [-5.95, 1.45, 26.94], [-8.47, 5.06, 27.94], [-3.03, 4.51, 6.86], [-0.79, 0.24, 8.14], [-1.34, 2.79, 8.08], [-2.37, 4.38, 8.47], [-4.83, 1.75, 8.81], [-3.86, 3.29, 9.09], [-3.27, 0.81, 9.08], [-0.72, 1.61, 10.5], [-1.8, 4.22, 10.34], [-3.31, 2.46, 11.7], [-3.94, 5.07, 11.7], [-4.82, 1.45, 12.22], [-2.4, 4.06, 12.14], [-1.54, 0.45, 12.66], [-0.88, 3.06, 12.66], [-3.07, 3.87, 13.94], [-4.17, 1.27, 13.94], [-0.88, 4.69, 15.23], [-1.54, 2.08, 15.23], [-2.41, 3.69, 15.71], [-4.83, 1.09, 15.71], [-3.95, 2.69, 16.19], [-3.29, 0.09, 16.19], [-0.66, 0.91, 17.48], [-1.76, 3.51, 17.48], [-3.29, 1.72, 18.76], [-3.95, 4.32, 18.76], [-4.83, 0.72, 19.24], [-2.41, 3.33, 19.24], [-1.54, 4.93, 19.72], [-0.88, 2.33, 19.72], [-3.07, 3.15, 21.01], [-4.17, 0.54, 21.01], [-0.88, 3.96, 22.29], [-1.54, 1.36, 22.29], [-2.42, 2.96, 22.74], [-4.86, 0.36, 22.71], [-3.92, 1.92, 23.26], [-3.34, 4.53, 23.29], [-0.65, 0.26, 24.55], [-1.84, 2.76, 24.56], [-3.54, 1.06, 25.83], [-3.98, 3.74, 26.09], [-5.11, 0.04, 26.12], [-2.52, 2.62, 26.27], [-1.5, 4.16, 26.71], [-1.13, 1.54, 26.88], [-3.48, 2.09, 28.02], [-12.69, 4.51, 6.86], [-10.45, 0.24, 8.14], [-11.0, 2.79, 8.08], [-12.03, 4.38, 8.47], [-0.0, 1.75, 8.81], [-13.51, 3.29, 9.09], [-12.93, 0.81, 9.08], [-10.38, 1.61, 10.5], [-11.46, 4.22, 10.34], [-12.97, 2.46, 11.7], [-13.6, 5.07, 11.7], [-14.48, 1.45, 12.22], [-12.06, 4.06, 12.14], [-11.19, 0.45, 12.66], [-10.54, 3.06, 12.66], [-12.73, 3.87, 13.94], [-13.83, 1.27, 13.94], [-10.54, 4.69, 15.23], [-11.19, 2.08, 15.23], [-12.07, 3.69, 15.71], [0.0, 1.09, 15.71], [-13.61, 2.69, 16.19], [-12.95, 0.09, 16.19], [-10.32, 0.91, 17.48], [-11.42, 3.51, 17.48], [-12.95, 1.72, 18.76], [-13.61, 4.32, 18.76], [0.0, 0.72, 19.24], [-12.07, 3.33, 19.24], [-11.19, 4.93, 19.72], [-10.54, 2.33, 19.72], [-12.73, 3.15, 21.01], [-13.83, 0.54, 21.01], [-10.54, 3.96, 22.29], [-11.19, 1.36, 22.29], [-12.04, 2.96, 22.87], [-14.46, 0.37, 22.74], [-13.63, 1.97, 23.25], [-12.99, 4.58, 23.27], [-10.4, 0.2, 24.56], [-11.42, 2.84, 24.56], [-13.06, 1.37, 26.19], [-13.45, 3.87, 25.99], [-0.03, 0.14, 26.27], [-12.69, 2.84, 27.39], [-11.08, 4.29, 27.1], [-10.89, 1.74, 27.93], [-13.82, 0.08, 28.12], [-3.55, 3.76, 38.93], [0.08, 0.37, 39.24], [0.08, 1.95, 39.24], [-10.79, 1.16, 38.09], [-0.95, 2.88, 38.23], [-13.39, 4.64, 38.23], [-13.39, 2.88, 38.22], [-0.94, 4.64, 38.23], [-2.21, 2.04, 37.37], [-12.12, 0.28, 37.37], [-12.12, 2.04, 37.37], [-2.21, 0.28, 37.37], [0.08, 3.76, 37.13], [0.08, 1.16, 36.36], [-10.79, 2.9, 36.57], [-10.79, 4.62, 36.56], [0.08, 3.76, 35.48], [-11.97, 0.26, 35.53], [-2.37, 2.06, 35.53], [-2.36, 0.26, 35.53], [-11.97, 2.06, 35.53], [-13.15, 4.64, 34.64], [-1.19, 2.88, 34.63], [-1.18, 4.64, 34.63], [-13.15, 2.88, 34.63], [-10.79, 1.16, 34.6], [-3.55, 3.76, 33.73], [0.08, 0.31, 33.75], [0.08, 2.01, 33.76], [-3.54, 1.18, 32.87], [-1.16, 2.89, 32.87], [-13.14, 4.65, 32.87], [-13.16, 2.88, 32.86], [-1.17, 4.65, 32.83], [-2.33, 2.03, 31.98], [-11.96, 0.24, 31.93], [-12.0, 2.02, 31.96], [-2.35, 0.28, 31.89], [0.11, 3.8, 32.0], [-14.4, 1.16, 31.16], [-3.53, 2.82, 30.84], [-3.54, 4.5, 30.97], [0.1, 3.94, 30.31], [-11.85, 0.21, 30.03], [-2.1, 1.98, 30.25], [-2.52, 0.22, 29.96], [-12.21, 1.98, 30.23], [-13.16, 4.61, 29.33], [-0.81, 2.79, 29.43], [-1.41, 4.29, 29.5], [-13.49, 2.81, 29.33], [-3.51, 1.66, 29.38], [-10.79, 3.76, 38.93], [-7.17, 0.37, 39.24], [-7.16, 1.95, 39.24], [-3.55, 1.16, 38.09], [-8.19, 2.88, 38.23], [-6.14, 4.64, 38.23], [-6.14, 2.88, 38.22], [-8.19, 4.64, 38.23], [-9.46, 2.04, 37.37], [-4.88, 0.28, 37.37], [-4.88, 2.04, 37.37], [-9.46, 0.28, 37.37], [-7.17, 3.76, 37.13], [-7.17, 1.16, 36.36], [-3.55, 2.9, 36.57], [-3.54, 4.62, 36.56], [-7.17, 3.76, 35.48], [-4.73, 0.26, 35.53], [-9.61, 2.06, 35.53], [-9.61, 0.26, 35.53], [-4.72, 2.06, 35.53], [-5.91, 4.64, 34.64], [-8.43, 2.88, 34.63], [-8.43, 4.64, 34.63], [-5.91, 2.88, 34.63], [-3.55, 1.16, 34.6], [-10.79, 3.75, 33.78], [-7.17, 0.3, 33.75], [-7.17, 2.0, 33.76], [-10.78, 1.2, 32.86], [-8.4, 2.87, 32.84], [-5.92, 4.65, 32.82], [-5.95, 2.88, 32.84], [-8.45, 4.63, 32.85], [-9.56, 2.01, 31.92], [-4.73, 0.27, 31.89], [-4.76, 2.02, 31.96], [-9.65, 0.23, 31.92], [-7.2, 3.82, 31.96], [-7.17, 1.14, 31.14], [-10.79, 2.81, 30.8], [-10.82, 4.48, 31.0], [-7.21, 3.98, 30.21], [-4.53, 0.24, 29.94], [-9.36, 1.96, 30.16], [-9.78, 0.18, 30.06], [-4.95, 1.98, 30.23], [-5.72, 4.38, 29.5], [-8.05, 2.75, 29.28], [-8.59, 4.52, 29.26], [-6.24, 2.8, 29.47], [-10.81, 1.56, 29.39]], "largest_force_eV_per_A": 0.243}, "notes_on_the_results": {"warnings": ["GaF₃'s bare levels, and so the dipole, are those of its partly filled plane, and may be far from a real surface's. So may the line-up, where the crystals hardly bond.", "The joined cell has rearranged, moving an atom of F in GaF₃ by 2.4 Å, and another search could end elsewhere.", "The crystals have begun to react or mix, and the values include that. These atoms have lost at least half of their shortest bonds to their own crystal, and are bonded to the other: 1 F of GaF₃ (from Ga to B).", "The calculated cell of GaF₃ differs in shape from its measured one by over 5%, so the fit and the strains may not be the real crystal's."]}, "run_times": ["structure search with the learned potential PET-MAD and D3 (248 atoms): 979 s on 16 vCPUs (AMD EPYC).", "r²SCAN+rVV10 potentials and edges of a bulk crystal in our DFT code (8 atoms): 7 s on 16 vCPUs (AMD EPYC).", "HSE06 band edges of a bulk crystal in our DFT code (8 atoms): 15 s on 16 vCPUs (Intel Xeon).", "r²SCAN+rVV10 relaxation of a slab in our DFT code, 7 runs (104 to 248 atoms): 135 to 2,513 s each on 16 vCPUs (AMD EPYC, Intel Xeon).", "r²SCAN+rVV10 single point of a slab in our DFT code, 7 runs (104 to 248 atoms): 27 to 589 s each on 16 vCPUs (AMD EPYC, Intel Xeon)."]}